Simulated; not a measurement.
{"formula": "La2YRu", "space_group": "Pnma", "property": "plasma frequency and Fermi velocity", "method": {"name": "r²SCAN", "program": "The DFT code and BoltzTraP2 26.3.1", "known_error": "In our tests on 28 metals, its plasma frequencies missed the measured ones by 13% in the median and were mostly too high, most of all in the magnets Fe and FeSn, at 1.7 and 2.6 times the measured."}, "notes": ["BoltzTraP2 interpolated the bands from 1386 irreducible k-points. The sums over the Fermi surface are at 300 K, without spin–orbit coupling. The plasma frequency is Drude's, unscreened. All electrons are taken to have one mean free path λ, which isn't calculated. Correlations that make electrons heavier are left out."], "values": {"plasma_frequency_eV": 1.87, "rms_fermi_velocity_1e5_m_per_s": 1.99, "resistivity_times_mean_free_path_1e-16_ohm_m2": 30.3, "lowest_plasma_frequency_eV": 1.73, "highest_plasma_frequency_eV": 1.97, "resistivity_times_mean_free_path_along_best_axis_1e-16_ohm_m2": 27.9, "resistivity_times_mean_free_path_along_worst_axis_1e-16_ohm_m2": 33.2}, "structure": {"cell": {"a": 7.331, "b": 10.037, "c": 6.415}, "sites": [["La", "8d", 0.172, 0.0705, 0.1715], ["Y", "4c", 0.0515, 0.25, 0.6522], ["Ru", "4c", 0.396, 0.25, 0.441]], "relaxed_in": "r²SCAN", "starting_structure": "a calculated one from the Alexandria database"}, "ground_state": {"method": "r²SCAN", "program": "dft", "energy_above_hull_meV_per_atom": 50, "magnetic_order": "none"}, "notes_on_the_results": {"notes": ["The plasma frequency is 1.97 eV along a, 1.90 along b and 1.73 along c, with a root mean square of 1.87. On their own k-mesh, these sums have 0.99 states per eV and atom at the Fermi level.", "The resistivity times λ is 27.9 × 10⁻¹⁶ Ω m² along a, 30.3 along b and 33.2 along c, with a harmonic mean of 30.3."]}, "run_times": {"this_property": ["r²SCAN single point with band energies, 10 runs (16 atoms, 96 k-points): from 31 s (bands at 42 k-points) to 1.9 min (bands at 693 k-points) on 16 vCPUs (Intel Xeon), summing to 11 min.", "BoltzTraP2, band interpolation and Boltzmann transport, 5 runs (16 atoms): from 2 s (12 bands, 216 irreducible k-points) to 10 s (13 bands, 1,386 irreducible k-points) on 4 vCPUs, summing to 22 s.", "Together these used 3.1 vCPU-hours."]}}